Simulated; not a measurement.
{"material": "amorphous B₀.₉P₀.₁O₁.₆ on Ge₇Sn", "family": "amorphous insulators on silicon, germanium and other cubic channels", "design": {"channel": "Ge7Sn", "host": "B", "guest": "P", "share": 0.1, "nitrogen": 0}, "what": "one periodic stack of amorphous B₀.₉P₀.₁O₁.₆ and Ge₇Sn(001), with two interfaces", "formula": "Sn12B56Ge76O115P6", "method": "A stack is periodic, with two abrupt interfaces on Ge₇Sn(001), and has no native oxide, interlayer, hydrogen or fixed charge. The insulator has just enough extra anions to take the electrons of the faces' cut bonds. The channel is an unstrained, ordered cell of eight atoms, and not a random alloy. The insulator was melted and quenched between the faces by the learned potential PET-MAD, with every mass set to 25 u, under restraints that keep the channel whole, its back bonds free of anions, the anions apart and the film unpolarised. Then r²SCAN relaxed it for up to about eight steps at one k-point, with the channel's inner planes held, and lined up the two sides by the potentials at their atoms. The insulator's edges are medians over 5 cells of the glass alone, which PET-MAD quenched and r²SCAN relaxed. They are from PBE0 with 1/ε∞ of exact exchange, in one snapshot of PET-MAD's zero-point and 300 K vibrations. The channel's edges are HSE06's at r²SCAN's lattice, with the valence edge raised as spin–orbit coupling raises r²SCAN's. The code is our DFT code, but for the channel's lattice and spin–orbit shift and the glass's ε∞, which are VASP's.", "check_against_measurements": {"summary": "This method failed its check, against internal photoemission from one group on 12 channels and photoemission from seven groups on silicon. Between channels, a change in the insulator's conduction edge over the channel's valence edge was 0.68 eV off (root mean square), where 0.5 was allowed and predicting no change gives 0.70. A change of insulator was 0.69 eV off for electrons, against 0.64, and 0.87 for holes, against 0.92. Without silica, both were about twice as far off as predicting no change. Against internal photoemission, the conduction edges of insulators other than silica lay 0.5 eV too low on silicon, on average, and 0.5 eV too high on germanium. Barriers for holes were 0.7 eV too high on average, and Al₂O₃'s and HfO₂'s on silicon 0.9 to 2.3 eV too high. Nine of the alloy channels weren't compared, SiGe among them. The channel's gap, which the barrier for electrons subtracts, is unchecked, as are the density, the permittivity and the bonds.", "properties": {}}, "caveats": ["The potential feels no long-range field, and it sets where the ions near the interface end up, and so the interface's dipole. Melting eight pairs again in r²SCAN moved their mean barriers by up to 0.7 eV, and the standard errors leave that out.", "A stack has a gap if r²SCAN gives it over 0.3 eV at its one k-point. The others are averaged in, and the mean is unsound if they are the majority.", "By our own rule, a cell is partly crystallised if its cations' strongest Bragg peak is over half a perfect crystal's. Glassy ones have 0.15 to 0.4 of it, and some lie between.", "The hybrid's gaps of these glasses can miss those of real films by about 2 eV either way. Silica's is 9.9 eV against a measured 8.9 (Afanas'ev and Stesmans, 2000)."], "caution": "Some of these results are doubtful; see the notes after them.", "this_stack": {"electron_barrier_ev": 6.227, "hole_barrier_ev": 4.264, "r2scan_gap_at_one_k_point_ev": 0.234}, "mean_of_all_stacks": {"electron_barrier_ev": 4.741, "hole_barrier_ev": 5.752, "percent_with_a_gap": 70.0}, "partly_crystallised": false, "strongest_bragg_peak_of_the_cations": 0.14, "mean_atom_of_the_channel_faces": {"bonds_to_insulator_anions": 2.062, "bonds_to_insulator_cations": 0.0, "bonds_along_the_face": 0.0, "share_with_under_four_bonds": 0.125}, "largest_force_left_ev_angstrom": 0.805, "quench_ps": 14.4, "structure_from_learned_potential": {"lattice_angstrom": [[11.592, 0.0, 0.0], [0.0, 11.592, 0.0], [0.0, 0.0, 34.824]], "sites_fractional": [["Ge", 0.0484, 0.0235, 0.4411], ["Ge", 0.231, 0.2427, 0.4144], ["Ge", 0.042, 0.5191, 0.4211], ["Ge", 0.2342, 0.7428, 0.4174], ["Ge", 0.53, 0.0186, 0.4191], ["Ge", 0.737, 0.2319, 0.4118], ["Ge", 0.5302, 0.5017, 0.4203], ["Ge", 0.7241, 0.7108, 0.4188], ["Ge", 0.1219, 0.3758, 0.374], ["Sn", 0.3776, 0.1208, 0.375], ["Ge", 0.1185, 0.8891, 0.3791], ["Sn", 0.3797, 0.6172, 0.3783], ["Ge", 0.6281, 0.3737, 0.373], ["Sn", 0.9024, 0.1042, 0.3817], ["Ge", 0.6258, 0.8659, 0.3791], ["Sn", 0.8829, 0.6159, 0.3768], ["Ge", 0.9994, 0.2508, 0.3338], ["Ge", 0.2451, 0.993, 0.3331], ["Ge", 0.0057, 0.7578, 0.3349], ["Ge", 0.2483, 0.4951, 0.3332], ["Ge", 0.5031, 0.2546, 0.3323], ["Ge", 0.7512, 0.9945, 0.3366], ["Ge", 0.5026, 0.7525, 0.3346], ["Ge", 0.7495, 0.4951, 0.3324], ["Ge", 0.125, 0.125, 0.2926], ["Ge", 0.375, 0.375, 0.2926], ["Ge", 0.125, 0.625, 0.2926], ["Ge", 0.375, 0.875, 0.2926], ["Ge", 0.625, 0.125, 0.2926], ["Ge", 0.875, 0.375, 0.2926], ["Ge", 0.625, 0.625, 0.2926], ["Ge", 0.875, 0.875, 0.2926], ["Ge", 0.0041, 0.9959, 0.2524], ["Ge", 0.2459, 0.2541, 0.2524], ["Ge", 0.0041, 0.4959, 0.2524], ["Ge", 0.2459, 0.7541, 0.2524], ["Ge", 0.5041, 0.9959, 0.2524], ["Ge", 0.7459, 0.2541, 0.2524], ["Ge", 0.5041, 0.4959, 0.2524], ["Ge", 0.7459, 0.7541, 0.2524], ["Ge", 0.125, 0.375, 0.2094], ["Sn", 0.375, 0.125, 0.2094], ["Ge", 0.125, 0.875, 0.2094], ["Sn", 0.375, 0.625, 0.2094], ["Ge", 0.625, 0.375, 0.2094], ["Sn", 0.875, 0.125, 0.2094], ["Ge", 0.625, 0.875, 0.2094], ["Sn", 0.875, 0.625, 0.2094], ["Ge", 0.0041, 0.2541, 0.1664], ["Ge", 0.2459, 0.9959, 0.1664], ["Ge", 0.0041, 0.7541, 0.1664], ["Ge", 0.2459, 0.4959, 0.1664], ["Ge", 0.5041, 0.2541, 0.1664], ["Ge", 0.7459, 0.9959, 0.1664], ["Ge", 0.5041, 0.7541, 0.1664], ["Ge", 0.7459, 0.4959, 0.1664], ["Ge", 0.125, 0.125, 0.1262], ["Ge", 0.375, 0.375, 0.1262], ["Ge", 0.125, 0.625, 0.1262], ["Ge", 0.375, 0.875, 0.1262], ["Ge", 0.625, 0.125, 0.1262], ["Ge", 0.875, 0.375, 0.1262], ["Ge", 0.625, 0.625, 0.1262], ["Ge", 0.875, 0.875, 0.1262], ["Ge", 0.0035, 0.9986, 0.0875], ["Ge", 0.2514, 0.2464, 0.0855], ["Ge", 0.0018, 0.4987, 0.0873], ["Ge", 0.2393, 0.7637, 0.0848], ["Ge", 0.5025, 0.9994, 0.0844], ["Ge", 0.7414, 0.253, 0.0854], ["Ge", 0.5013, 0.5008, 0.0847], ["Ge", 0.7527, 0.7475, 0.0841], ["Ge", 0.1055, 0.3575, 0.0489], ["Sn", 0.3956, 0.1421, 0.0371], ["Ge", 0.117, 0.8864, 0.0411], ["Sn", 0.3665, 0.6331, 0.0428], ["Ge", 0.6259, 0.3778, 0.0414], ["Sn", 0.896, 0.1456, 0.0451], ["Ge", 0.6384, 0.8843, 0.0441], ["Sn", 0.899, 0.6331, 0.0382], ["Ge", 0.0094, 0.258, 0.9875], ["Ge", 0.2203, 0.0459, 0.9993], ["Ge", 0.0067, 0.7784, 0.9879], ["Ge", 0.2422, 0.4703, 0.0109], ["Ge", 0.4794, 0.329, 0.9868], ["Ge", 0.7929, 0.9844, 0.004], ["Ge", 0.5208, 0.754, 0.0044], ["Ge", 0.7965, 0.4543, 0.0017], ["O", 0.4543, 0.7619, 0.891], ["O", 0.2841, 0.8884, 0.5168], ["B", 0.7575, 0.4315, 0.7835], ["B", 0.116, 0.7586, 0.6491], ["O", 0.7938, 0.954, 0.8298], ["P", 0.611, 0.554, 0.9562], ["B", 0.3461, 0.8091, 0.4949], ["O", 0.8583, 0.0801, 0.5477], ["P", 0.3955, 0.8061, 0.6135], ["B", 0.9349, 0.0766, 0.6453], ["O", 0.1097, 0.9595, 0.5432], ["P", 0.8617, 0.0974, 0.9302], ["O", 0.8609, 0.4386, 0.7495], ["O", 0.4695, 0.2174, 0.9522], ["O", 0.482, 0.9749, 0.845], ["O", 0.3094, 0.5781, 0.6915], ["O", 0.1974, 0.3824, 0.5574], ["O", 0.7993, 0.2577, 0.7226], ["O", 0.6619, 0.925, 0.6642], ["O", 0.3271, 0.1093, 0.8399], ["O", 0.4288, 0.0993, 0.5249], ["O", 0.2673, 0.3353, 0.7956], ["O", 0.8138, 0.6907, 0.5218], ["B", 0.8637, 0.9138, 0.8008], ["B", 0.3626, 0.559, 0.7254], ["O", 0.9946, 0.5477, 0.9275], ["O", 0.9829, 0.3293, 0.7071], ["O", 0.4973, 0.7977, 0.9558], ["B", 0.079, 0.4123, 0.7127], ["B", 0.6179, 0.5431, 0.5557], ["O", 0.507, 0.8769, 0.6241], ["O", 0.5874, 0.8172, 0.551], ["B", 0.9418, 0.5344, 0.7469], ["O", 0.9665, 0.1413, 0.9518], ["B", 0.7447, 0.0827, 0.5362], ["O", 0.3078, 0.92, 0.8154], ["O", 0.5739, 0.0736, 0.6294], ["O", 0.0235, 0.3354, 0.5933], ["O", 0.8652, 0.7077, 0.5878], ["O", 0.6572, 0.9831, 0.8788], ["O", 0.3287, 0.4774, 0.7513], ["B", 0.2514, 0.1608, 0.8634], ["O", 0.9247, 0.6295, 0.7689], ["O", 0.3932, 0.36, 0.5699], ["B", 0.0511, 0.9321, 0.6831], ["O", 0.0967, 0.9338, 0.9142], ["B", 0.7649, 0.9717, 0.6751], ["B", 0.4162, 0.321, 0.4593], ["O", 0.013, 0.4475, 0.4645], ["B", 0.7908, 0.2212, 0.4881], ["B", 0.1777, 0.0214, 0.9182], ["O", 0.3319, 0.3668, 0.9885], ["B", 0.2674, 0.3558, 0.833], ["O", 0.0185, 0.7585, 0.6265], ["O", 0.1377, 0.1742, 0.9986], ["O", 0.4518, 0.2126, 0.4686], ["O", 0.0297, 0.5256, 0.723], ["O", 0.9002, 0.4351, 0.8807], ["B", 0.5124, 0.1382, 0.6043], ["O", 0.2458, 0.0155, 0.9501], ["O", 0.175, 0.467, 0.9006], ["B", 0.3739, 0.0052, 0.831], ["B", 0.2999, 0.6573, 0.663], ["O", 0.5558, 0.6784, 0.7929], ["P", 0.5168, 0.3707, 0.591], ["O", 0.7587, 0.8085, 0.8779], ["O", 0.2424, 0.1172, 0.5527], ["O", 0.7502, 0.7008, 0.7982], ["O", 0.2368, 0.277, 0.8608], ["O", 0.5164, 0.4626, 0.9566], ["O", 0.8101, 0.7533, 0.4578], ["B", 0.042, 0.478, 0.5017], ["O", 0.1209, 0.8396, 0.6778], ["O", 0.7609, 0.2905, 0.4579], ["O", 0.3212, 0.7297, 0.8403], ["O", 0.7331, 0.3314, 0.8637], ["O", 0.5609, 0.242, 0.5924], ["O", 0.4374, 0.7525, 0.5076], ["O", 0.3802, 0.7678, 0.7771], ["O", 0.88, 0.8749, 0.9841], ["B", 0.3409, 0.8081, 0.8108], ["B", 0.0914, 0.6562, 0.5384], ["B", 0.6617, 0.6277, 0.7883], ["O", 0.8235, 0.1872, 0.9002], ["O", 0.2899, 0.8755, 0.6094], ["O", 0.1393, 0.6311, 0.4326], ["O", 0.4821, 0.0096, 0.4675], ["O", 0.906, 0.2049, 0.496], ["B", 0.7985, 0.6595, 0.5598], ["B", 0.3662, 0.7009, 0.8741], ["O", 0.4944, 0.41, 0.4591], ["O", 0.8698, 0.3353, 0.9825], ["B", 0.5106, 0.7343, 0.9235], ["O", 0.7617, 0.0617, 0.9568], ["O", 0.0258, 0.0066, 0.6541], ["P", 0.2237, 0.3353, 0.6575], ["O", 0.9603, 0.8004, 0.8944], ["O", 0.4065, 0.1054, 0.5916], ["O", 0.6313, 0.1659, 0.7422], ["O", 0.0469, 0.6265, 0.5732], ["B", 0.7373, 0.9139, 0.8611], ["O", 0.0507, 0.1518, 0.539], ["O", 0.7071, 0.3203, 0.7796], ["O", 0.6309, 0.603, 0.4389], ["O", 0.7096, 0.1632, 0.5094], ["B", 0.5398, 0.1263, 0.7594], ["O", 0.0748, 0.3483, 0.9482], ["B", 0.4523, 0.1084, 0.4874], ["B", 0.7277, 0.2567, 0.8929], ["B", 0.5368, 0.1859, 0.9219], ["O", 0.2638, 0.4083, 0.6212], ["O", 0.7277, 0.8722, 0.5043], ["B", 0.0408, 0.2505, 0.62], ["O", 0.65, 0.1102, 0.423], ["O", 0.7241, 0.5752, 0.5693], ["O", 0.1636, 0.537, 0.9697], ["O", 0.3063, 0.3396, 0.4456], ["O", 0.1308, 0.7631, 0.531], ["O", 0.139, 0.4211, 0.6763], ["B", 0.9795, 0.6978, 0.5961], ["B", 0.8563, 0.7492, 0.886], ["O", 0.8263, 0.4488, 0.8175], ["O", 0.5007, 0.0992, 0.8988], ["O", 0.1484, 0.3715, 0.7441], ["O", 0.0132, 0.4051, 0.5306], ["B", 0.7128, 0.251, 0.749], ["O", 0.6144, 0.6271, 0.9937], ["O", 0.4229, 0.7303, 0.5783], ["B", 0.4635, 0.6868, 0.7689], ["O", 0.3088, 0.7971, 0.4568], ["B", 0.0793, 0.375, 0.5617], ["O", 0.393, 0.7175, 0.6489], ["O", 0.7312, 0.5002, 0.9534], ["O", 0.8996, 0.9926, 0.9056], ["B", 0.2671, 0.5151, 0.88], ["B", 0.4991, 0.7303, 0.5439], ["O", 0.595, 0.4235, 0.5587], ["B", 0.9882, 0.91, 0.9045], ["B", 0.1371, 0.0735, 0.5454], ["B", 0.2471, 0.3975, 0.7615], ["O", 0.4553, 0.6264, 0.7359], ["O", 0.0951, 0.5808, 0.5083], ["O", 0.3181, 0.2855, 0.6795], ["P", 0.1021, 0.4717, 0.9372], ["O", 0.1433, 0.2367, 0.6393], ["O", 0.1875, 0.1016, 0.8905], ["O", 0.8231, 0.0454, 0.6516], ["O", 0.2969, 0.4661, 0.8468], ["O", 0.148, 0.1427, 0.4414], ["O", 0.5151, 0.4328, 0.6273], ["B", 0.781, 0.7712, 0.4957], ["O", 0.9176, 0.8073, 0.8012], ["O", 0.1934, 0.6721, 0.6468], ["B", 0.9009, 0.9613, 0.7327], ["O", 0.541, 0.6127, 0.54], ["O", 0.8804, 0.986, 0.7709], ["O", 0.3196, 0.6101, 0.8949], ["O", 0.8497, 0.6314, 0.8871], ["B", 0.1784, 0.8695, 0.5321], ["O", 0.5845, 0.6364, 0.9223], ["B", 0.6564, 0.8953, 0.5358], ["B", 0.5792, 0.9593, 0.6387], ["B", 0.8197, 0.4052, 0.8524], ["B", 0.9139, 0.5386, 0.8972], ["B", 0.5465, 0.0202, 0.8734], ["B", 0.864, 0.7076, 0.7891], ["B", 0.9384, 0.1442, 0.5283], ["B", 0.8847, 0.3388, 0.7253], ["O", 0.6344, 0.2492, 0.9156], ["O", 0.0103, 0.9524, 0.7198], ["O", 0.8051, 0.9414, 0.7107], ["O", 0.4571, 0.0824, 0.7753], ["O", 0.667, 0.0055, 0.5504], ["O", 0.9514, 0.1772, 0.6257], ["B", 0.2843, 0.383, 0.5837], ["O", 0.6763, 0.5189, 0.7762], ["B", 0.3584, 0.1046, 0.5562]]}, "structure_after_r2scan": {"lattice_angstrom": [[11.592, 0.0, 0.0], [0.0, 11.592, 0.0], [0.0, 0.0, 34.824]], "sites_fractional": [["Ge", 0.0501, 0.0365, 0.4454], ["Ge", 0.2286, 0.2532, 0.4143], ["Ge", 0.0342, 0.5265, 0.4186], ["Ge", 0.2216, 0.7559, 0.4192], ["Ge", 0.5212, 0.0201, 0.4176], ["Ge", 0.7291, 0.2361, 0.4143], ["Ge", 0.5275, 0.5106, 0.4188], ["Ge", 0.7198, 0.7199, 0.4158], ["Ge", 0.1187, 0.3819, 0.3735], ["Sn", 0.3699, 0.1254, 0.3752], ["Ge", 0.1089, 0.8954, 0.3765], ["Sn", 0.3721, 0.6292, 0.3791], ["Ge", 0.6273, 0.3783, 0.3722], ["Sn", 0.8995, 0.1054, 0.3821], ["Ge", 0.6199, 0.87, 0.3773], ["Sn", 0.8789, 0.6251, 0.3754], ["Ge", 0.9985, 0.2511, 0.334], ["Ge", 0.2436, 0.9936, 0.3326], ["Ge", 0.0067, 0.7594, 0.3332], ["Ge", 0.2487, 0.4976, 0.3336], ["Ge", 0.5024, 0.2538, 0.3328], ["Ge", 0.7509, 0.9964, 0.3363], ["Ge", 0.5009, 0.7528, 0.3336], ["Ge", 0.7505, 0.4973, 0.3319], ["Ge", 0.125, 0.125, 0.2926], ["Ge", 0.375, 0.375, 0.2926], ["Ge", 0.125, 0.625, 0.2926], ["Ge", 0.375, 0.875, 0.2926], ["Ge", 0.625, 0.125, 0.2926], ["Ge", 0.875, 0.375, 0.2926], ["Ge", 0.625, 0.625, 0.2926], ["Ge", 0.875, 0.875, 0.2926], ["Ge", 0.0041, 0.9959, 0.2524], ["Ge", 0.2459, 0.2541, 0.2524], ["Ge", 0.0041, 0.4959, 0.2524], ["Ge", 0.2459, 0.7541, 0.2524], ["Ge", 0.5041, 0.9959, 0.2524], ["Ge", 0.7459, 0.2541, 0.2524], ["Ge", 0.5041, 0.4959, 0.2524], ["Ge", 0.7459, 0.7541, 0.2524], ["Ge", 0.125, 0.375, 0.2094], ["Sn", 0.375, 0.125, 0.2094], ["Ge", 0.125, 0.875, 0.2094], ["Sn", 0.375, 0.625, 0.2094], ["Ge", 0.625, 0.375, 0.2094], ["Sn", 0.875, 0.125, 0.2094], ["Ge", 0.625, 0.875, 0.2094], ["Sn", 0.875, 0.625, 0.2094], ["Ge", 0.0041, 0.2541, 0.1664], ["Ge", 0.2459, 0.9959, 0.1664], ["Ge", 0.0041, 0.7541, 0.1664], ["Ge", 0.2459, 0.4959, 0.1664], ["Ge", 0.5041, 0.2541, 0.1664], ["Ge", 0.7459, 0.9959, 0.1664], ["Ge", 0.5041, 0.7541, 0.1664], ["Ge", 0.7459, 0.4959, 0.1664], ["Ge", 0.125, 0.125, 0.1262], ["Ge", 0.375, 0.375, 0.1262], ["Ge", 0.125, 0.625, 0.1262], ["Ge", 0.375, 0.875, 0.1262], ["Ge", 0.625, 0.125, 0.1262], ["Ge", 0.875, 0.375, 0.1262], ["Ge", 0.625, 0.625, 0.1262], ["Ge", 0.875, 0.875, 0.1262], ["Ge", 0.0074, 0.9972, 0.087], ["Ge", 0.25, 0.2463, 0.086], ["Ge", 0.999, 0.5002, 0.087], ["Ge", 0.2386, 0.7644, 0.0855], ["Ge", 0.5025, 0.0, 0.0843], ["Ge", 0.7396, 0.2555, 0.086], ["Ge", 0.5019, 0.5012, 0.0853], ["Ge", 0.7518, 0.7476, 0.0836], ["Ge", 0.1064, 0.3594, 0.05], ["Sn", 0.3897, 0.1392, 0.0379], ["Ge", 0.1168, 0.8797, 0.041], ["Sn", 0.3658, 0.6331, 0.0434], ["Ge", 0.6272, 0.3816, 0.0423], ["Sn", 0.8892, 0.1399, 0.0464], ["Ge", 0.636, 0.8835, 0.0431], ["Sn", 0.901, 0.6389, 0.0379], ["Ge", 0.0063, 0.2578, 0.9903], ["Ge", 0.2187, 0.0411, 0.9986], ["Ge", 0.0071, 0.7787, 0.9861], ["Ge", 0.2421, 0.4706, 0.0124], ["Ge", 0.4765, 0.3217, 0.9919], ["Ge", 0.7921, 0.9822, 0.0033], ["Ge", 0.5168, 0.7528, 0.0041], ["Ge", 0.7957, 0.4583, 0.0032], ["O", 0.4503, 0.7506, 0.8897], ["O", 0.2821, 0.8929, 0.5237], ["B", 0.732, 0.424, 0.7874], ["B", 0.0414, 0.7618, 0.6454], ["O", 0.768, 0.9558, 0.8308], ["P", 0.6084, 0.5514, 0.9587], ["B", 0.3194, 0.8205, 0.496], ["O", 0.815, 0.0578, 0.5497], ["P", 0.3415, 0.7901, 0.6007], ["B", 0.8643, 0.0762, 0.6397], ["O", 0.0938, 0.9456, 0.5487], ["P", 0.8628, 0.0999, 0.9307], ["O", 0.8256, 0.4294, 0.7506], ["O", 0.4663, 0.2179, 0.9549], ["O", 0.5106, 0.9972, 0.8429], ["O", 0.248, 0.5843, 0.6836], ["O", 0.1347, 0.3721, 0.5507], ["O", 0.7586, 0.2471, 0.7267], ["O", 0.5931, 0.9119, 0.6505], ["O", 0.3495, 0.1269, 0.8364], ["O", 0.406, 0.1238, 0.5199], ["O", 0.2428, 0.3426, 0.7891], ["O", 0.7678, 0.6755, 0.514], ["B", 0.8055, 0.9066, 0.7971], ["B", 0.3039, 0.5757, 0.7179], ["O", 0.9981, 0.5384, 0.9286], ["O", 0.9405, 0.3168, 0.7073], ["O", 0.4849, 0.788, 0.9552], ["B", 0.0363, 0.4017, 0.7098], ["B", 0.573, 0.5246, 0.5487], ["O", 0.4297, 0.8843, 0.6108], ["O", 0.5567, 0.791, 0.5462], ["B", 0.9036, 0.5264, 0.7449], ["O", 0.9664, 0.1446, 0.9525], ["B", 0.7009, 0.0653, 0.5393], ["O", 0.3251, 0.925, 0.8282], ["O", 0.4989, 0.0737, 0.6262], ["O", 0.9556, 0.3278, 0.5847], ["O", 0.7999, 0.7073, 0.5809], ["O", 0.6587, 0.9751, 0.8877], ["O", 0.2833, 0.4895, 0.7438], ["B", 0.2618, 0.1637, 0.858], ["O", 0.8877, 0.624, 0.7656], ["O", 0.3322, 0.3642, 0.5633], ["B", 0.9717, 0.9301, 0.6798], ["O", 0.1001, 0.9451, 0.9123], ["B", 0.6895, 0.9662, 0.6648], ["B", 0.4154, 0.3329, 0.4568], ["O", 0.99, 0.4549, 0.4604], ["B", 0.7478, 0.2055, 0.4922], ["B", 0.185, 0.029, 0.9152], ["O", 0.3295, 0.364, 0.9914], ["B", 0.2465, 0.3593, 0.8269], ["O", 0.9436, 0.7621, 0.6233], ["O", 0.1213, 0.1571, 0.0053], ["O", 0.4531, 0.2229, 0.4625], ["O", 0.9889, 0.5154, 0.7202], ["O", 0.9019, 0.4369, 0.8793], ["B", 0.4389, 0.1472, 0.6032], ["O", 0.2468, 0.0319, 0.9488], ["O", 0.1771, 0.4531, 0.9017], ["B", 0.3996, 0.0209, 0.8257], ["B", 0.2313, 0.6613, 0.6552], ["O", 0.5062, 0.6509, 0.7819], ["P", 0.4487, 0.3822, 0.5876], ["O", 0.7636, 0.8054, 0.8785], ["O", 0.206, 0.1156, 0.5342], ["O", 0.6983, 0.7021, 0.7777], ["O", 0.2256, 0.2754, 0.8538], ["O", 0.5153, 0.4605, 0.9629], ["O", 0.7978, 0.7718, 0.4552], ["B", 0.0009, 0.4928, 0.4982], ["O", 0.0485, 0.8422, 0.674], ["O", 0.7166, 0.2769, 0.4626], ["O", 0.3141, 0.7247, 0.8392], ["O", 0.7259, 0.3416, 0.8694], ["O", 0.4828, 0.2573, 0.601], ["O", 0.4074, 0.746, 0.4996], ["O", 0.3607, 0.7916, 0.7776], ["O", 0.882, 0.877, 0.983], ["B", 0.3369, 0.8174, 0.8147], ["B", 0.0629, 0.6693, 0.5363], ["B", 0.6176, 0.6152, 0.779], ["O", 0.8219, 0.1906, 0.9013], ["O", 0.2266, 0.8489, 0.5893], ["O", 0.1338, 0.6357, 0.4305], ["O", 0.4838, 0.0215, 0.467], ["O", 0.8624, 0.1816, 0.4976], ["B", 0.7468, 0.6476, 0.5521], ["B", 0.3603, 0.6931, 0.8725], ["O", 0.4927, 0.4226, 0.4582], ["O", 0.871, 0.3401, 0.9838], ["B", 0.5024, 0.724, 0.9231], ["O", 0.7635, 0.0635, 0.9575], ["O", 0.9553, 0.0123, 0.6525], ["P", 0.1628, 0.3231, 0.6497], ["O", 0.9672, 0.8078, 0.8918], ["O", 0.3434, 0.113, 0.5837], ["O", 0.5966, 0.1565, 0.7525], ["O", 0.9901, 0.6515, 0.5667], ["B", 0.7314, 0.9119, 0.8649], ["O", 0.0086, 0.1271, 0.5389], ["O", 0.6878, 0.308, 0.7873], ["O", 0.6282, 0.6115, 0.4359], ["O", 0.666, 0.1525, 0.5146], ["B", 0.5155, 0.0995, 0.7679], ["O", 0.0808, 0.3418, 0.9515], ["B", 0.4465, 0.1232, 0.484], ["B", 0.7259, 0.2625, 0.8973], ["B", 0.5376, 0.1879, 0.9255], ["O", 0.1995, 0.4012, 0.6144], ["O", 0.697, 0.868, 0.5033], ["B", 0.9725, 0.2464, 0.6127], ["O", 0.64, 0.1129, 0.4098], ["O", 0.6808, 0.5548, 0.5607], ["O", 0.1674, 0.5335, 0.9699], ["O", 0.3049, 0.3531, 0.4439], ["O", 0.1413, 0.7518, 0.533], ["O", 0.0872, 0.4094, 0.6719], ["B", 0.9143, 0.7077, 0.5901], ["B", 0.8643, 0.7515, 0.8857], ["O", 0.8074, 0.4511, 0.8188], ["O", 0.5054, 0.102, 0.9018], ["O", 0.1138, 0.3648, 0.7395], ["O", 0.9552, 0.4228, 0.5258], ["B", 0.6828, 0.2415, 0.7562], ["O", 0.6173, 0.6316, 0.9945], ["O", 0.3829, 0.7099, 0.5696], ["B", 0.4164, 0.6977, 0.7625], ["O", 0.2668, 0.833, 0.459], ["B", 0.0162, 0.3741, 0.5551], ["O", 0.3243, 0.7206, 0.6386], ["O", 0.7293, 0.4995, 0.9547], ["O", 0.9009, 0.9968, 0.9054], ["B", 0.2565, 0.5092, 0.8774], ["B", 0.4654, 0.7117, 0.5348], ["O", 0.541, 0.4087, 0.556], ["B", 0.9925, 0.9173, 0.9029], ["B", 0.1055, 0.0582, 0.5421], ["B", 0.2117, 0.402, 0.7554], ["O", 0.3816, 0.6594, 0.7274], ["O", 0.0544, 0.594, 0.5052], ["O", 0.2593, 0.2652, 0.6684], ["P", 0.1061, 0.4638, 0.9383], ["O", 0.0759, 0.2316, 0.6313], ["O", 0.2056, 0.0984, 0.8854], ["O", 0.7528, 0.0374, 0.6422], ["O", 0.2701, 0.4694, 0.8417], ["O", 0.1418, 0.1576, 0.4415], ["O", 0.4413, 0.4679, 0.6181], ["B", 0.753, 0.7706, 0.4923], ["O", 0.8615, 0.8019, 0.7965], ["O", 0.1233, 0.6795, 0.6412], ["B", 0.8074, 0.9511, 0.7264], ["O", 0.4995, 0.5938, 0.5305], ["O", 0.7845, 0.9683, 0.7648], ["O", 0.3147, 0.6, 0.8925], ["O", 0.8612, 0.6339, 0.8884], ["B", 0.1853, 0.8594, 0.5483], ["O", 0.577, 0.6267, 0.9234], ["B", 0.621, 0.8785, 0.5343], ["B", 0.5075, 0.9571, 0.6288], ["B", 0.8114, 0.41, 0.8543], ["B", 0.9198, 0.5373, 0.8974], ["B", 0.5568, 0.0264, 0.8764], ["B", 0.8157, 0.7051, 0.7796], ["B", 0.8963, 0.1196, 0.5299], ["B", 0.845, 0.3285, 0.7269], ["O", 0.6363, 0.2514, 0.9214], ["O", 0.9178, 0.9352, 0.715], ["O", 0.7139, 0.9464, 0.7027], ["O", 0.4352, 0.0411, 0.7812], ["O", 0.6225, 0.9854, 0.5516], ["O", 0.8805, 0.1778, 0.6208], ["B", 0.2212, 0.3776, 0.5767], ["O", 0.6429, 0.5022, 0.7801], ["B", 0.3174, 0.1136, 0.5456]]}, "definitions": "The barrier for holes is the channel's valence edge less the insulator's, and that for electrons is the insulator's conduction edge less the channel's. By our own rule, the glass's valence edge passes over one filled level for every 20 anions, which in oxides usually puts it 0.2 to 0.7 eV under the highest, and with nitrogen can put it further. Its conduction edge passes over up to as many empty levels that are spread over fewer than ten atoms.", "notes_on_the_results": {"caveats": ["The channel has next to no gap in this calculation, and any that the real one has would lower the barrier for electrons."]}, "run_times": ["r²SCAN and HSE06 on the channel's crystal in our DFT code (8 atoms): 55 s on 16 vCPUs (Intel Xeon).", "melt, quench and vibrations of the glass with PET-MAD, 6 runs (130 atoms): 2,866 to 3,003 s each on 4 vCPUs (AMD EPYC).", "r²SCAN relaxation of the glass in our DFT code, with no result: 2,467 s on 16 vCPUs (Intel Xeon).", "r²SCAN relaxation of the glass in our DFT code, 5 runs (130 atoms): 525 to 730 s each on 16 vCPUs (AMD EPYC, Intel Xeon).", "levels of the glass in our DFT code, once with HSE06 and twice with dielectric-dependent PBE0, 5 runs (130 atoms): 299 to 601 s each on 16 vCPUs (AMD EPYC, Intel Xeon).", "melt and quench of the insulator on the channel with PET-MAD, 10 runs (265 atoms): 788 to 1,623 s each on 16 vCPUs (AMD EPYC, Intel Xeon).", "r²SCAN relaxation of the stack in our DFT code, 10 runs (265 atoms): 367 to 984 s each on 16 vCPUs (AMD EPYC, Intel Xeon)."]}